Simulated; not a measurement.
{"material": "amorphous Mg₀.₉Ge₀.₁O₀.₆₇N₀.₂₉ on Si", "family": "amorphous insulators on silicon, germanium and other cubic channels", "design": {"channel": "Si", "host": "Mg", "guest": "Ge", "share": 0.1, "nitrogen": 0.3}, "what": "one periodic stack of amorphous Mg₀.₉Ge₀.₁O₀.₆₇N₀.₂₉ and Si(001), with two interfaces", "formula": "Mg69Ge8N26O62Si88", "method": "A stack is periodic, with two abrupt interfaces on Si(001), and has no native oxide, interlayer, hydrogen or fixed charge. The insulator has just enough extra anions to take the electrons of the faces' cut bonds. The insulator was melted and quenched between the faces by the learned potential PET-MAD, with every mass set to 25 u, under restraints that keep the channel whole, its back bonds free of anions, the anions apart and the film unpolarised. Then r²SCAN relaxed it for up to about eight steps at one k-point, with the channel's inner planes held, and lined up the two sides by the potentials at their atoms. The insulator's edges are medians over 6 cells of the glass alone, which PET-MAD quenched and r²SCAN relaxed. They are from PBE0 with 1/ε∞ of exact exchange, in one snapshot of PET-MAD's zero-point and 300 K vibrations. The channel's edges are HSE06's at r²SCAN's lattice, with the valence edge raised as spin–orbit coupling raises r²SCAN's. The code is our DFT code, but for the channel's lattice and spin–orbit shift and the glass's ε∞, which are VASP's.", "check_against_measurements": {"summary": "This method failed its check, against internal photoemission from one group on 12 channels and photoemission from seven groups on silicon. Between channels, a change in the insulator's conduction edge over the channel's valence edge was 0.68 eV off (root mean square), where 0.5 was allowed and predicting no change gives 0.70. A change of insulator was 0.69 eV off for electrons, against 0.64, and 0.87 for holes, against 0.92. Without silica, both were about twice as far off as predicting no change. Against internal photoemission, the conduction edges of insulators other than silica lay 0.5 eV too low on silicon, on average, and 0.5 eV too high on germanium. Barriers for holes were 0.7 eV too high on average, and Al₂O₃'s and HfO₂'s on silicon 0.9 to 2.3 eV too high. Nine of the alloy channels weren't compared, SiGe among them. The channel's gap, which the barrier for electrons subtracts, is unchecked, as are the density, the permittivity and the bonds.", "properties": {}}, "caveats": ["The potential feels no long-range field, and it sets where the ions near the interface end up, and so the interface's dipole. Melting eight pairs again in r²SCAN moved their mean barriers by up to 0.7 eV, and the standard errors leave that out.", "A stack has a gap if r²SCAN gives it over 0.3 eV at its one k-point. The others are averaged in, and the mean is unsound if they are the majority.", "By our own rule, a cell is partly crystallised if its cations' strongest Bragg peak is over half a perfect crystal's. Glassy ones have 0.15 to 0.4 of it, and some lie between.", "The hybrid's gaps of these glasses can miss those of real films by about 2 eV either way. Silica's is 9.9 eV against a measured 8.9 (Afanas'ev and Stesmans, 2000)."], "against_photoemission": "This very pair wasn't compared. In the check's MgO on Si, the insulator's conduction edge over the channel's valence edge is 0.80 eV below one group's measured value, and the barrier for holes is 0.31 eV above what follows from that group's gap of the insulator. Nitrogen moves the valence edge, and this design may miss by another amount.", "this_stack": {"electron_barrier_ev": 0.775, "hole_barrier_ev": 1.83, "r2scan_gap_at_one_k_point_ev": 1.13}, "mean_of_all_stacks": {"electron_barrier_ev": null, "hole_barrier_ev": null, "percent_with_a_gap": 40.0}, "partly_crystallised": false, "strongest_bragg_peak_of_the_cations": 0.36, "mean_atom_of_the_channel_faces": {"bonds_to_insulator_anions": 2.0, "bonds_to_insulator_cations": 0.312, "bonds_along_the_face": 0.0, "share_with_under_four_bonds": 0.0}, "largest_force_left_ev_angstrom": 0.135, "quench_ps": 14.4, "structure_from_learned_potential": {"lattice_angstrom": [[10.88, 0.0, 0.0], [0.0, 10.88, 0.0], [0.0, 0.0, 32.334]], "sites_fractional": [["Si", 0.9684, 0.965, 0.4255], ["Si", 0.2752, 0.2635, 0.422], ["Si", 0.0128, 0.5273, 0.415], ["Si", 0.2336, 0.7253, 0.419], ["Si", 0.5227, 0.0186, 0.4238], ["Si", 0.7177, 0.2249, 0.4281], ["Si", 0.476, 0.4828, 0.4198], ["Si", 0.7726, 0.7651, 0.4189], ["Si", 0.1179, 0.3638, 0.3818], ["Si", 0.3815, 0.1231, 0.3791], ["Si", 0.127, 0.8815, 0.3825], ["Si", 0.3746, 0.6236, 0.3754], ["Si", 0.6287, 0.3732, 0.3821], ["Si", 0.8621, 0.1147, 0.3836], ["Si", 0.6317, 0.8826, 0.3793], ["Si", 0.8758, 0.6321, 0.3727], ["Si", 0.992, 0.2411, 0.3396], ["Si", 0.2504, 0.0023, 0.3379], ["Si", 0.007, 0.7583, 0.3357], ["Si", 0.2443, 0.493, 0.3369], ["Si", 0.5028, 0.252, 0.3373], ["Si", 0.7498, 0.0014, 0.3355], ["Si", 0.5041, 0.754, 0.3373], ["Si", 0.7473, 0.4989, 0.3366], ["Si", 0.125, 0.125, 0.2944], ["Si", 0.375, 0.375, 0.2944], ["Si", 0.125, 0.625, 0.2944], ["Si", 0.375, 0.875, 0.2944], ["Si", 0.625, 0.125, 0.2944], ["Si", 0.875, 0.375, 0.2944], ["Si", 0.625, 0.625, 0.2944], ["Si", 0.875, 0.875, 0.2944], ["Si", 0.0, 0.0, 0.2524], ["Si", 0.25, 0.25, 0.2524], ["Si", 0.0, 0.5, 0.2524], ["Si", 0.25, 0.75, 0.2524], ["Si", 0.5, 0.0, 0.2524], ["Si", 0.75, 0.25, 0.2524], ["Si", 0.5, 0.5, 0.2524], ["Si", 0.75, 0.75, 0.2524], ["Si", 0.125, 0.375, 0.2103], ["Si", 0.375, 0.125, 0.2103], ["Si", 0.125, 0.875, 0.2103], ["Si", 0.375, 0.625, 0.2103], ["Si", 0.625, 0.375, 0.2103], ["Si", 0.875, 0.125, 0.2103], ["Si", 0.625, 0.875, 0.2103], ["Si", 0.875, 0.625, 0.2103], ["Si", 0.0, 0.25, 0.1682], ["Si", 0.25, 0.0, 0.1682], ["Si", 0.0, 0.75, 0.1682], ["Si", 0.25, 0.5, 0.1682], ["Si", 0.5, 0.25, 0.1682], ["Si", 0.75, 0.0, 0.1682], ["Si", 0.5, 0.75, 0.1682], ["Si", 0.75, 0.5, 0.1682], ["Si", 0.125, 0.125, 0.1262], ["Si", 0.375, 0.375, 0.1262], ["Si", 0.125, 0.625, 0.1262], ["Si", 0.375, 0.875, 0.1262], ["Si", 0.625, 0.125, 0.1262], ["Si", 0.875, 0.375, 0.1262], ["Si", 0.625, 0.625, 0.1262], ["Si", 0.875, 0.875, 0.1262], ["Si", 0.0055, 0.995, 0.0842], ["Si", 0.2509, 0.2511, 0.0851], ["Si", 0.9997, 0.5004, 0.0826], ["Si", 0.2539, 0.7461, 0.0815], ["Si", 0.5024, 1.0, 0.0826], ["Si", 0.7487, 0.2521, 0.0835], ["Si", 0.4965, 0.5042, 0.0823], ["Si", 0.7484, 0.7513, 0.0842], ["Si", 0.1328, 0.3774, 0.0417], ["Si", 0.3755, 0.129, 0.0431], ["Si", 0.1338, 0.8742, 0.0396], ["Si", 0.3721, 0.6216, 0.0347], ["Si", 0.6252, 0.3806, 0.0413], ["Si", 0.8785, 0.1238, 0.0445], ["Si", 0.6353, 0.8802, 0.039], ["Si", 0.8651, 0.6222, 0.0414], ["Si", 0.0145, 0.2377, 0.0043], ["Si", 0.2289, 0.0358, 0.9985], ["Si", 0.9897, 0.7526, 0.0032], ["Si", 0.2767, 0.4573, 0.991], ["Si", 0.4979, 0.2584, 0.0008], ["Si", 0.7974, 0.9786, 0.9978], ["Si", 0.5179, 0.7459, 0.9983], ["Si", 0.718, 0.5242, 0.9948], ["O", 0.6845, 0.6921, 0.4521], ["Mg", 0.6909, 0.4657, 0.784], ["O", 0.2961, 0.2556, 0.5848], ["N", 0.837, 0.0328, 0.8496], ["Mg", 0.9157, 0.588, 0.8332], ["Mg", 0.7568, 0.9572, 0.7944], ["Mg", 0.9514, 0.2293, 0.5734], ["N", 0.7181, 0.5497, 0.8442], ["O", 0.1974, 0.9821, 0.5258], ["Mg", 0.463, 0.6823, 0.7784], ["O", 0.9232, 0.5181, 0.4576], ["O", 0.4457, 0.5802, 0.8956], ["Mg", 0.275, 0.3638, 0.6376], ["Mg", 0.7319, 0.5346, 0.476], ["Mg", 0.4517, 0.7813, 0.8981], ["Mg", 0.5269, 0.4466, 0.6325], ["N", 0.2083, 0.4547, 0.9416], ["O", 0.508, 0.7889, 0.5264], ["Mg", 0.9968, 0.7594, 0.7803], ["Mg", 0.181, 0.6091, 0.5627], ["N", 0.0887, 0.8982, 0.8154], ["Mg", 0.6682, 0.8057, 0.6349], ["Ge", 0.2832, 0.5292, 0.8958], ["Mg", 0.0782, 0.1776, 0.6434], ["Mg", 0.752, 0.023, 0.5729], ["Ge", 0.0124, 0.449, 0.6359], ["Mg", 0.7299, 0.2766, 0.6258], ["Ge", 0.4582, 0.1076, 0.7609], ["O", 0.9635, 0.538, 0.8903], ["O", 0.6027, 0.0664, 0.7901], ["O", 0.4804, 0.8237, 0.9573], ["Mg", 0.7161, 0.9581, 0.8953], ["Mg", 0.2867, 0.248, 0.8393], ["Mg", 0.1605, 0.0639, 0.7955], ["O", 0.0734, 0.1009, 0.5899], ["O", 0.5615, 0.3085, 0.8596], ["Mg", 0.89, 0.2256, 0.6902], ["Mg", 0.9886, 0.9648, 0.6162], ["O", 0.2499, 0.4225, 0.7583], ["O", 0.0468, 0.2809, 0.5233], ["Mg", 0.1559, 0.2907, 0.7332], ["O", 0.2667, 0.2003, 0.468], ["O", 0.3136, 0.7339, 0.4637], ["O", 0.9074, 0.9131, 0.563], ["O", 0.0377, 0.6998, 0.5352], ["Mg", 0.2807, 0.0703, 0.6849], ["O", 0.669, 0.9831, 0.6235], ["N", 0.1269, 0.6186, 0.4366], ["Mg", 0.677, 0.7123, 0.7358], ["O", 0.9937, 0.0369, 0.4694], ["Mg", 0.0116, 0.4804, 0.9474], ["N", 0.2443, 0.7241, 0.687], ["Mg", 0.1094, 0.8557, 0.5557], ["O", 0.2108, 0.67, 0.8829], ["Ge", 0.9889, 0.9901, 0.721], ["O", 0.5168, 0.3025, 0.5231], ["O", 0.2131, 0.2365, 0.6775], ["Mg", 0.6963, 0.1859, 0.7503], ["O", 0.509, 0.5074, 0.7866], ["O", 0.6966, 0.8446, 0.6942], ["O", 0.3538, 0.395, 0.4332], ["N", 0.4667, 0.9413, 0.4661], ["O", 0.0876, 0.1073, 0.9006], ["Mg", 0.2311, 0.7922, 0.836], ["O", 0.9907, 0.8624, 0.8999], ["N", 0.498, 0.6962, 0.7177], ["Mg", 0.5104, 0.4693, 0.8459], ["O", 0.3239, 0.1872, 0.8947], ["N", 0.1416, 0.469, 0.603], ["Mg", 0.993, 0.6836, 0.4781], ["Mg", 0.9185, 0.7328, 0.5815], ["O", 0.7059, 0.9698, 0.5176], ["Mg", 0.806, 0.4429, 0.889], ["Mg", 0.4685, 0.2242, 0.5744], ["Mg", 0.7062, 0.213, 0.8433], ["N", 0.6409, 0.7809, 0.8869], ["Mg", 0.9686, 0.1785, 0.8641], ["O", 0.9411, 0.3158, 0.9675], ["Mg", 0.1886, 0.3589, 0.5523], ["N", 0.3926, 0.4706, 0.6748], ["N", 0.4607, 0.0477, 0.5507], ["N", 0.4482, 0.0367, 0.7095], ["O", 0.716, 0.1876, 0.6871], ["N", 0.0917, 0.2372, 0.8135], ["Mg", 0.9387, 0.4966, 0.735], ["O", 0.5176, 0.5456, 0.5792], ["O", 0.3493, 0.8946, 0.8667], ["Mg", 0.2481, 0.0187, 0.897], ["Mg", 0.5107, 0.8669, 0.695], ["O", 0.3028, 0.9999, 0.9559], ["Ge", 0.3809, 0.6292, 0.688], ["O", 0.7984, 0.039, 0.95], ["Mg", 0.1221, 0.1259, 0.4977], ["O", 0.7447, 0.4853, 0.9461], ["O", 0.4979, 0.542, 0.4673], ["O", 0.2879, 0.7328, 0.7811], ["O", 0.3027, 0.9966, 0.6297], ["N", 0.1133, 0.1332, 0.9825], ["Mg", 0.7065, 0.5415, 0.5811], ["Mg", 0.9902, 0.0057, 0.9382], ["Mg", 0.786, 0.5672, 0.6684], ["N", 0.9547, 0.0471, 0.6696], ["Mg", 0.1881, 0.2361, 0.9311], ["Mg", 0.4453, 0.1693, 0.4895], ["O", 0.2787, 0.7625, 0.5684], ["N", 0.8639, 0.0555, 0.751], ["Mg", 0.5086, 0.7343, 0.4667], ["Mg", 0.2197, 0.8462, 0.7378], ["Mg", 0.3239, 0.864, 0.5099], ["Mg", 0.2519, 0.0781, 0.5771], ["Mg", 0.6295, 0.6148, 0.9175], ["O", 0.1563, 0.0253, 0.7319], ["O", 0.9795, 0.3189, 0.7302], ["Mg", 0.0599, 0.7188, 0.6722], ["O", 0.6154, 0.6355, 0.9811], ["O", 0.2784, 0.4962, 0.5256], ["O", 0.7639, 0.5557, 0.7328], ["Mg", 0.4988, 0.2174, 0.9046], ["Mg", 0.7657, 0.2265, 0.9453], ["O", 0.9065, 0.8741, 0.9861], ["O", 0.7842, 0.2896, 0.4679], ["Mg", 0.7608, 0.0091, 0.6792], ["O", 0.7016, 0.4518, 0.6346], ["O", 0.7757, 0.6843, 0.613], ["Mg", 0.6979, 0.2971, 0.5246], ["N", 0.8584, 0.7772, 0.8225], ["O", 0.0231, 0.8241, 0.7236], ["Mg", 0.4884, 0.0116, 0.9501], ["N", 0.938, 0.3021, 0.6335], ["N", 0.5922, 0.1459, 0.4441], ["Ge", 0.5483, 0.95, 0.5164], ["O", 0.5351, 0.2615, 0.6275], ["Mg", 0.1332, 0.4235, 0.81], ["O", 0.822, 0.268, 0.8883], ["O", 0.3898, 0.3579, 0.984], ["O", 0.773, 0.1983, 0.57], ["Mg", 0.0462, 0.6961, 0.9071], ["N", 0.3466, 0.1054, 0.8007], ["Mg", 0.2738, 0.5427, 0.4695], ["O", 0.0304, 0.6609, 0.9659], ["Mg", 0.9182, 0.3833, 0.4984], ["Ge", 0.9503, 0.9068, 0.8475], ["O", 0.5585, 0.0456, 0.892], ["O", 0.6222, 0.772, 0.7928], ["O", 0.7664, 0.2973, 0.7907], ["Mg", 0.4613, 0.4699, 0.5275], ["N", 0.9711, 0.5581, 0.6742], ["N", 0.5741, 0.1881, 0.9626], ["Mg", 0.1981, 0.5929, 0.7556], ["Mg", 0.4245, 0.4142, 0.7423], ["Ge", 0.7045, 0.7195, 0.8398], ["N", 0.8904, 0.8358, 0.4468], ["O", 0.4823, 0.806, 0.6297], ["Mg", 0.4832, 0.9814, 0.611], ["Mg", 0.5359, 0.1938, 0.6824], ["N", 0.0342, 0.572, 0.7848], ["N", 0.7771, 0.4679, 0.5307], ["O", 0.5179, 0.2569, 0.7409], ["Mg", 0.4663, 0.0136, 0.8411], ["O", 0.0691, 0.8044, 0.6171], ["Mg", 0.9316, 0.2263, 0.7799], ["Mg", 0.8717, 0.9362, 0.5023], ["O", 0.2807, 0.4335, 0.8511], ["Mg", 0.2655, 0.8188, 0.6288], ["Mg", 0.4531, 0.7118, 0.5778]]}, "structure_after_r2scan": {"lattice_angstrom": [[10.88, 0.0, 0.0], [0.0, 10.88, 0.0], [0.0, 0.0, 32.334]], "sites_fractional": [["Si", 0.9678, 0.9643, 0.4254], ["Si", 0.2743, 0.2634, 0.4215], ["Si", 0.012, 0.5257, 0.4153], ["Si", 0.2328, 0.7241, 0.4188], ["Si", 0.5212, 0.0185, 0.4236], ["Si", 0.7177, 0.224, 0.4281], ["Si", 0.4752, 0.4825, 0.4197], ["Si", 0.7722, 0.7643, 0.419], ["Si", 0.1161, 0.3627, 0.3821], ["Si", 0.3807, 0.1226, 0.379], ["Si", 0.1275, 0.8815, 0.383], ["Si", 0.3743, 0.6235, 0.3753], ["Si", 0.6296, 0.373, 0.3825], ["Si", 0.8613, 0.1134, 0.3838], ["Si", 0.6319, 0.8824, 0.3797], ["Si", 0.8751, 0.6305, 0.3731], ["Si", 0.9913, 0.24, 0.3392], ["Si", 0.25, 0.0023, 0.3375], ["Si", 0.0061, 0.7577, 0.336], ["Si", 0.2437, 0.4919, 0.3369], ["Si", 0.5027, 0.2517, 0.3372], ["Si", 0.7497, 0.0008, 0.3353], ["Si", 0.5045, 0.7538, 0.3372], ["Si", 0.7469, 0.4985, 0.3364], ["Si", 0.125, 0.125, 0.2944], ["Si", 0.375, 0.375, 0.2944], ["Si", 0.125, 0.625, 0.2944], ["Si", 0.375, 0.875, 0.2944], ["Si", 0.625, 0.125, 0.2944], ["Si", 0.875, 0.375, 0.2944], ["Si", 0.625, 0.625, 0.2944], ["Si", 0.875, 0.875, 0.2944], ["Si", 0.0, 0.0, 0.2524], ["Si", 0.25, 0.25, 0.2524], ["Si", 0.0, 0.5, 0.2524], ["Si", 0.25, 0.75, 0.2524], ["Si", 0.5, 0.0, 0.2524], ["Si", 0.75, 0.25, 0.2524], ["Si", 0.5, 0.5, 0.2524], ["Si", 0.75, 0.75, 0.2524], ["Si", 0.125, 0.375, 0.2103], ["Si", 0.375, 0.125, 0.2103], ["Si", 0.125, 0.875, 0.2103], ["Si", 0.375, 0.625, 0.2103], ["Si", 0.625, 0.375, 0.2103], ["Si", 0.875, 0.125, 0.2103], ["Si", 0.625, 0.875, 0.2103], ["Si", 0.875, 0.625, 0.2103], ["Si", 0.0, 0.25, 0.1682], ["Si", 0.25, 0.0, 0.1682], ["Si", 0.0, 0.75, 0.1682], ["Si", 0.25, 0.5, 0.1682], ["Si", 0.5, 0.25, 0.1682], ["Si", 0.75, 0.0, 0.1682], ["Si", 0.5, 0.75, 0.1682], ["Si", 0.75, 0.5, 0.1682], ["Si", 0.125, 0.125, 0.1262], ["Si", 0.375, 0.375, 0.1262], ["Si", 0.125, 0.625, 0.1262], ["Si", 0.375, 0.875, 0.1262], ["Si", 0.625, 0.125, 0.1262], ["Si", 0.875, 0.375, 0.1262], ["Si", 0.625, 0.625, 0.1262], ["Si", 0.875, 0.875, 0.1262], ["Si", 0.005, 0.9951, 0.0842], ["Si", 0.2508, 0.2502, 0.0851], ["Si", 0.0002, 0.4993, 0.0829], ["Si", 0.2532, 0.7461, 0.082], ["Si", 0.5016, 0.0002, 0.083], ["Si", 0.7492, 0.2512, 0.084], ["Si", 0.4965, 0.504, 0.0827], ["Si", 0.7487, 0.7503, 0.0846], ["Si", 0.1302, 0.3744, 0.0414], ["Si", 0.3734, 0.1265, 0.0429], ["Si", 0.1326, 0.8735, 0.04], ["Si", 0.3696, 0.62, 0.0352], ["Si", 0.6243, 0.378, 0.0423], ["Si", 0.8764, 0.1226, 0.0444], ["Si", 0.6334, 0.8787, 0.04], ["Si", 0.8645, 0.6197, 0.0422], ["Si", 0.013, 0.2338, 0.0035], ["Si", 0.2269, 0.0321, 0.9983], ["Si", 0.9881, 0.7505, 0.0045], ["Si", 0.2761, 0.4544, 0.9916], ["Si", 0.4957, 0.2574, 0.0018], ["Si", 0.7945, 0.9744, 0.9987], ["Si", 0.5165, 0.7436, 0.9999], ["Si", 0.7163, 0.5224, 0.9965], ["O", 0.6843, 0.6933, 0.4528], ["Mg", 0.6886, 0.4626, 0.7832], ["O", 0.2928, 0.2536, 0.5848], ["N", 0.8304, 0.0201, 0.8501], ["Mg", 0.9136, 0.5783, 0.835], ["Mg", 0.7502, 0.9517, 0.7953], ["Mg", 0.9504, 0.2266, 0.5734], ["N", 0.7117, 0.5408, 0.8462], ["O", 0.1959, 0.9818, 0.5255], ["Mg", 0.4633, 0.6816, 0.7791], ["O", 0.9232, 0.5172, 0.4581], ["O", 0.4436, 0.5746, 0.8965], ["Mg", 0.2721, 0.3603, 0.6381], ["Mg", 0.7311, 0.5347, 0.4758], ["Mg", 0.4454, 0.7742, 0.8993], ["Mg", 0.523, 0.4466, 0.6333], ["N", 0.207, 0.452, 0.9426], ["O", 0.5047, 0.788, 0.5263], ["Mg", 0.9922, 0.7495, 0.7811], ["Mg", 0.178, 0.609, 0.5622], ["N", 0.085, 0.8918, 0.8151], ["Mg", 0.6666, 0.8039, 0.6345], ["Ge", 0.2805, 0.525, 0.8967], ["Mg", 0.0765, 0.1732, 0.6435], ["Mg", 0.748, 0.0218, 0.5727], ["Ge", 0.0115, 0.4467, 0.6361], ["Mg", 0.7264, 0.2762, 0.6257], ["Ge", 0.4529, 0.1025, 0.7612], ["O", 0.9618, 0.5301, 0.8922], ["O", 0.5981, 0.0633, 0.791], ["O", 0.4798, 0.8186, 0.9582], ["Mg", 0.7114, 0.9527, 0.8957], ["Mg", 0.3383, 0.2567, 0.841], ["Mg", 0.1565, 0.0648, 0.7985], ["O", 0.0706, 0.0958, 0.5902], ["O", 0.5242, 0.2972, 0.8549], ["Mg", 0.8863, 0.2224, 0.6893], ["Mg", 0.9825, 0.9616, 0.6165], ["O", 0.2499, 0.4067, 0.7617], ["O", 0.0454, 0.2801, 0.5237], ["Mg", 0.1501, 0.2842, 0.7337], ["O", 0.265, 0.2003, 0.4677], ["O", 0.3114, 0.7338, 0.4637], ["O", 0.9036, 0.9113, 0.5628], ["O", 0.0355, 0.6995, 0.5346], ["Mg", 0.2765, 0.0641, 0.6859], ["O", 0.6675, 0.9814, 0.6237], ["N", 0.1266, 0.6174, 0.4361], ["Mg", 0.6742, 0.7097, 0.7359], ["O", 0.9914, 0.0372, 0.4694], ["Mg", 0.0116, 0.478, 0.9496], ["N", 0.2454, 0.7325, 0.6857], ["Mg", 0.1048, 0.8572, 0.5554], ["O", 0.2099, 0.6669, 0.8842], ["Ge", 0.9841, 0.9846, 0.722], ["O", 0.5146, 0.3013, 0.5231], ["O", 0.2101, 0.232, 0.6782], ["Mg", 0.6897, 0.1794, 0.7498], ["O", 0.5064, 0.5059, 0.787], ["O", 0.6923, 0.8392, 0.6939], ["O", 0.3542, 0.3933, 0.4334], ["N", 0.464, 0.9418, 0.4661], ["O", 0.0775, 0.104, 0.9008], ["Mg", 0.2277, 0.7907, 0.8375], ["O", 0.9913, 0.8575, 0.9007], ["N", 0.4945, 0.691, 0.7184], ["Mg", 0.5168, 0.4725, 0.8466], ["O", 0.3195, 0.1847, 0.8967], ["N", 0.1402, 0.4687, 0.603], ["Mg", 0.9928, 0.6851, 0.4771], ["Mg", 0.9161, 0.7309, 0.581], ["O", 0.7026, 0.9676, 0.5177], ["Mg", 0.8048, 0.4362, 0.8916], ["Mg", 0.4654, 0.2231, 0.5742], ["Mg", 0.6841, 0.2081, 0.8418], ["N", 0.635, 0.7765, 0.8873], ["Mg", 0.9531, 0.1692, 0.8638], ["O", 0.9418, 0.3091, 0.9655], ["Mg", 0.1871, 0.3588, 0.5523], ["N", 0.3872, 0.4679, 0.676], ["N", 0.4598, 0.0465, 0.5515], ["N", 0.4458, 0.0314, 0.7099], ["O", 0.7115, 0.1849, 0.6867], ["N", 0.0699, 0.2258, 0.8142], ["Mg", 0.9395, 0.4926, 0.7356], ["O", 0.5135, 0.5436, 0.5798], ["O", 0.3458, 0.8913, 0.8682], ["Mg", 0.2421, 0.0185, 0.8972], ["Mg", 0.5033, 0.8599, 0.694], ["O", 0.2992, 0.9924, 0.9559], ["Ge", 0.3744, 0.6278, 0.6888], ["O", 0.7933, 0.0323, 0.9506], ["Mg", 0.1205, 0.1258, 0.4971], ["O", 0.7428, 0.4829, 0.9478], ["O", 0.4954, 0.542, 0.4673], ["O", 0.2878, 0.7283, 0.7832], ["O", 0.3017, 0.9959, 0.6297], ["N", 0.1113, 0.1284, 0.9827], ["Mg", 0.7031, 0.5395, 0.5815], ["Mg", 0.9868, 0.9997, 0.9389], ["Mg", 0.7863, 0.5659, 0.6686], ["N", 0.9531, 0.0435, 0.6704], ["Mg", 0.1763, 0.2359, 0.9289], ["Mg", 0.4447, 0.1695, 0.4886], ["O", 0.2755, 0.7623, 0.5682], ["N", 0.8537, 0.0471, 0.7507], ["Mg", 0.5072, 0.7357, 0.4662], ["Mg", 0.2113, 0.84, 0.7396], ["Mg", 0.3213, 0.8629, 0.5094], ["Mg", 0.2504, 0.0764, 0.5769], ["Mg", 0.6277, 0.6134, 0.9193], ["O", 0.1505, 0.0212, 0.7331], ["O", 0.9736, 0.3138, 0.7301], ["Mg", 0.0608, 0.7155, 0.6726], ["O", 0.6145, 0.6336, 0.9828], ["O", 0.2769, 0.4957, 0.5254], ["O", 0.7635, 0.5538, 0.7337], ["Mg", 0.4939, 0.2144, 0.9069], ["Mg", 0.7579, 0.217, 0.9459], ["O", 0.9035, 0.8702, 0.987], ["O", 0.7846, 0.2851, 0.4685], ["Mg", 0.757, 0.0048, 0.6805], ["O", 0.6981, 0.451, 0.6356], ["O", 0.7753, 0.682, 0.6134], ["Mg", 0.6954, 0.2953, 0.5244], ["N", 0.8589, 0.7633, 0.8252], ["O", 0.0178, 0.818, 0.7244], ["Mg", 0.4847, 0.0071, 0.9506], ["N", 0.9367, 0.2996, 0.6333], ["N", 0.5919, 0.145, 0.444], ["Ge", 0.5447, 0.949, 0.5163], ["O", 0.5316, 0.2615, 0.6275], ["Mg", 0.1261, 0.4014, 0.8137], ["O", 0.7982, 0.2607, 0.8879], ["O", 0.3923, 0.3596, 0.9845], ["O", 0.7713, 0.197, 0.5701], ["Mg", 0.0442, 0.6911, 0.9079], ["N", 0.3448, 0.1019, 0.8023], ["Mg", 0.2739, 0.5423, 0.4694], ["O", 0.0293, 0.6593, 0.967], ["Mg", 0.9158, 0.3822, 0.4987], ["Ge", 0.9476, 0.8986, 0.8481], ["O", 0.5571, 0.0458, 0.8917], ["O", 0.6232, 0.7695, 0.7937], ["O", 0.7548, 0.292, 0.7907], ["Mg", 0.4609, 0.4693, 0.5272], ["N", 0.9711, 0.5548, 0.6749], ["N", 0.5702, 0.1848, 0.9635], ["Mg", 0.2038, 0.5778, 0.7658], ["Mg", 0.4222, 0.4101, 0.7426], ["Ge", 0.7025, 0.7133, 0.8411], ["N", 0.8901, 0.8356, 0.4465], ["O", 0.4819, 0.8036, 0.6293], ["Mg", 0.4814, 0.9788, 0.6111], ["Mg", 0.5309, 0.1908, 0.6822], ["N", 0.0326, 0.5607, 0.7872], ["N", 0.7725, 0.4663, 0.5307], ["O", 0.5127, 0.2518, 0.7408], ["Mg", 0.464, 0.0043, 0.8417], ["O", 0.0648, 0.8024, 0.617], ["Mg", 0.92, 0.2196, 0.779], ["Mg", 0.8677, 0.9365, 0.5017], ["O", 0.2733, 0.4297, 0.8524], ["Mg", 0.2619, 0.8194, 0.6282], ["Mg", 0.4497, 0.71, 0.5776]]}, "definitions": "The barrier for holes is the channel's valence edge less the insulator's, and that for electrons is the insulator's conduction edge less the channel's. By our own rule, the glass's valence edge passes over one filled level for every 20 anions, which in oxides usually puts it 0.2 to 0.7 eV under the highest, and with nitrogen can put it further. Its conduction edge passes over up to as many empty levels that are spread over fewer than ten atoms.", "notes_on_the_results": {"why_null": "Most of this design's stacks have no gap, so charge can cross their interfaces and pin the line-up. The mean barriers are left null, as are those of each stack with no gap."}, "run_times": ["r²SCAN and HSE06 on the channel's crystal in our DFT code (8 atoms): 26 s on 16 vCPUs (Intel Xeon).", "melt, quench and vibrations of the glass with PET-MAD, 6 runs (135 atoms): 2,316 to 2,453 s each on 4 vCPUs (AMD EPYC).", "r²SCAN relaxation of the glass in our DFT code, 6 runs (135 atoms): 157 to 928 s each on 16 vCPUs (Intel Xeon).", "levels of the glass in our DFT code, once with HSE06 and twice with dielectric-dependent PBE0, 6 runs (135 atoms): 361 to 932 s each on 16 vCPUs (AMD EPYC, Intel Xeon).", "melt and quench of the insulator on the channel with PET-MAD, 10 runs (253 atoms): 505 to 1,545 s each on 16 vCPUs (AMD EPYC, Intel Xeon).", "r²SCAN relaxation of the stack in our DFT code, 10 runs (253 atoms): 168 to 289 s each on 16 vCPUs (AMD EPYC, Intel Xeon)."]}